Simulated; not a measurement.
{"molecule": "MoF3(NH2)", "what": "The cross section and rate for the ionisation of amidotrifluoromolybdenum by electrons, with its polarisability, in the gas", "formula": "H2F3MoN", "ligands": {"NH2": "amido"}, "about": "Each species is calculated as one molecule in vacuum, in its lowest form found. Molecules are chosen to fill series, and some have never been made.", "series": ["The ions of MF3(NH2), in the gas", "The ions of MoF3X, in the gas", "The ions of MoFₙ(NH2), in the gas", "The ions of MoF₄₋ₙ(NH2)ₙ, in the gas"], "method": {"structure": "The lowest form found of the neutral, a triplet, from starts that the learned potential OrbMol-v2 proposed. It was relaxed in ωB97X-D3(BJ), in PySCF.", "cross_section": "The binary-encounter-Bethe (BEB) model of Kim and Rudd (Phys. Rev. A 50, 3954), a formula with no fitted constant, on the binding and kinetic energies of Hartree–Fock orbitals from PySCF 2.15.1. Those are in def2-TZVP. The level with the largest share (78%) of the orbital that ωB97X-D3(BJ)'s ion lacks is moved to ωB97M-V's vertical ionisation energy, as is any that lies above that, and the others keep Hartree–Fock's energies, which are often too deep. The rates depend strongly on those levels, so they're rougher than the peak. It's the total over all the ions that a collision gives, but leaves out excitation followed by autoionisation. Orbitals of like energies are listed together. Atoms beyond Ne have that basis uncontracted, and SBKJC core potentials, after Huo and Kim (Chem. Phys. Lett. 319, 576). Ionisation from those cores is left out.", "on_G₀W₀'s_levels": "The same sum, on ωB97X-D3(BJ)'s orbitals in that basis, with their binding energies from PySCF's G₀W₀ (density-fitted, by analytic continuation), and with no level moved. Each estimates a band of the photoelectron spectrum, without spin–orbit coupling, though beyond about 20 eV a real band often breaks up into satellites. Levels that DFT puts deeper than 40 eV only keep DFT's energies, and are marked so. A level's make-up is Löwdin's, in the free atoms' orbitals. Each spin has levels of its own, which only roughly stand for the ion's multiplets.", "dipole_and_polarisability": "ωB97M-V without its VV10 term, in PySCF, with all electrons in x2c-TZVPPall and diffuse functions. The polarisability is the electronic part alone, from the dipole in small static fields."}, "checks_against_measurements": ["On 1 measured peak cross section of a transition metal's compound, BEB on Hartree–Fock's levels is off by 0.30 Å² (2.0%), but that is too few to judge. BEB on G₀W₀'s levels is off by 9.7%.", "The rates, and the cross sections away from the peak, aren't checked.", "On 23 measured first photoelectron bands of transition metals' compounds (mostly closed shells), G₀W₀ is off by a mean of 0.25 eV (2.6%) and at most 0.7 eV, which passes the limit of 5% that was set beforehand. Their deeper levels aren't checked.", "On 16 measured polarisabilities (of hydrides, halides, three metallocenes and OsO4), ωB97M-V is off by a mean of 0.31 Å³ (3.6%), which passes the limit of 6% that was set beforehand, as do its trends. It had no case like this one, so this counts as unchecked."], "doubts": ["Some of these results are doubtful; see the notes after them."], "vertical_ionisation_energy_eV": {"ωB97M-V": 8.82, "PBE0-D3(BJ)": 8.73, "r²SCAN-D4": 8.36, "B2GP-PLYP-D3(BJ)": 8.91, "CCSD(T)": 8.64}, "Hartree–Fock_orbitals_[binding_eV,kinetic_eV,electrons]": [[11.2, 61.0, 1, "moved to the ionisation energy"], [12.4, 41.9, 1], [12.6, 73.3, 1], [13.5, 61.2, 1], [16.1, 51.8, 2], [16.5, 80.5, 2], [17.3, 82.1, 6], [17.8, 76.1, 3], [18.2, 72.4, 2], [18.6, 78.0, 4], [19.0, 39.1, 1], [19.3, 70.8, 1], [19.8, 46.4, 1], [31.2, 51.5, 2], [41.4, 106.3, 3], [42.1, 106.2, 3], [52.1, 51.0, 2], [52.9, 51.5, 1], [56.3, 50.5, 3], [84.0, 33.2, 1], [87.1, 32.9, 1], [424.0, 601.9, 2], [715.0, 1013.4, 6]], "BEB_cross_section_Å²": {"10 eV": 0.0674, "12 eV": 0.185, "15 eV": 0.514, "20 eV": 1.6, "30 eV": 4.37, "50 eV": 7.23, "70 eV": 8.41, "100 eV": 8.92, "200 eV": 8.04, "500 eV": 5.23, "1000 eV": 3.31}, "its_peak": {"eV": 107, "Å²": 8.93}, "BEB_rate_coefficient_for_Maxwellian_electrons_m³_per_s": {"kT = 2 eV": {"value": 1.1e-16, "with_the_methods'_highest_and_lowest_ionisation_energies": [1.1e-16, 1.4e-16]}, "kT = 3 eV": {"value": 8.8e-16, "with_the_methods'_highest_and_lowest_ionisation_energies": [8.6e-16, 1e-15]}, "kT = 5 eV": {"value": 6.6e-15, "with_the_methods'_highest_and_lowest_ionisation_energies": [6.5e-15, 7e-15]}, "kT = 10 eV": {"value": 4.3e-14, "with_the_methods'_highest_and_lowest_ionisation_energies": [4.2e-14, 4.4e-14]}}, "on_G₀W₀'s_levels": {"G₀W₀_levels_[binding_eV,kinetic_eV,electrons,make-up]": [[8.8, 74.2, 1, "58% Mo 4d, 23% F 2p"], [9.5, 70.8, 1, "70% Mo 4d, 21% F 2p"], [11.2, 45.8, 1, "82% N 2p"], [11.6, 50.1, 1, "69% N 2p"], [14.2, 83.0, 2, "96% F 2p"], [14.5, 65.5, 2, "50% F 2p, 38% N 2p"], [14.8, 83.7, 5, "95% F 2p"], [15.3, 76.9, 3, "84% F 2p"], [15.8, 74.6, 1, "77% F 2p"], [15.9, 68.8, 3, "59% F 2p, 24% Mo 4d"], [16.2, 78.1, 4, "78% F 2p"], [17.8, 37.9, 2, "60% N 2p, 26% H 1s"], [27.2, 52.3, 2, "62% N 2s, 29% H 1s"], [35.5, 108.3, 4, "92% F 2s"], [36.0, 107.2, 2, "90% F 2s"], [47.0, 50.4, 3, "96% Mo 4p", "DFT's"], [48.6, 50.2, 3, "96% Mo 4p", "DFT's"], [74.9, 33.2, 2, "98% Mo 4s", "DFT's"], [392.8, 601.4, 2, "100% N 1s", "DFT's"], [673.4, 1012.9, 6, "100% F 1s", "DFT's"]], "BEB_cross_section_Å²": {"10 eV": 0.0806, "12 eV": 0.315, "15 eV": 0.859, "20 eV": 2.87, "30 eV": 6.16, "50 eV": 9.37, "70 eV": 10.6, "100 eV": 11.0, "200 eV": 9.71, "500 eV": 6.21, "1000 eV": 3.9}, "its_peak": {"eV": 99, "Å²": 11.0}, "BEB_rate_coefficient_for_Maxwellian_electrons_m³_per_s": {"kT = 2 eV": 1.8e-16, "kT = 3 eV": 1.5e-15, "kT = 5 eV": 1.1e-14, "kT = 10 eV": 6.1e-14}, "agreement": "Its first level, at 8.79 eV, is within 1% of ωB97M-V's vertical ionisation energy. Its peak is 24% above that on Hartree–Fock's levels, and its rate at kT = 3 eV is 69% above theirs."}, "in_ωB97M-V": {"dipole_moment_D": 3.11, "mean_polarisability_Å³": 7.17}, "atoms_in_ωB97X-D3(BJ)_Å": "Mo 0.000 0.000 0.000; F 1.690 -0.271 0.773; F -1.160 0.593 1.332; F 0.228 1.145 -1.452; N -0.120 -1.849 -0.433; H 0.637 -2.473 -0.187; H -0.873 -2.319 -0.915", "notes_on_the_results": {"doubts": ["In the reference determinant of B2GP-PLYP-D3(BJ), MoF3(NH2)⁺ at the neutral's structure is a mixture of spins (⟨S²⟩ is 1.11, against 0.75 for a pure doublet), which makes B2GP-PLYP-D3(BJ) less sure."]}, "run_times": ["ωB97X-D3(BJ) relaxations of a neutral species, with its vibrations, and its single points in four functionals and with spin–orbit coupling, and its ions at that structure, its Hartree–Fock orbitals and its dipole in small fields, in PySCF (7 atoms): 1,303 s on 4 vCPUs (AMD EPYC).", "ωB97X-D3(BJ) single points of a neutral and its cation, with the neutral's Hartree–Fock orbitals and G0W0 levels, in PySCF (7 atoms): 57 s on 4 vCPUs (Intel Xeon)."]}